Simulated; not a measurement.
{"formula": "Gd3FeGaS7", "space_group": "P6_3", "property": "relaxed structure and formation energy", "method": {"name": "r²SCAN", "program": "dft", "known_error": "On compounds other than oxides and halides in our tests, it missed measured formation enthalpies by 0.06 eV per atom and volumes by 1.6% on average. Its competing phases and elements may have used any of our builds. Put on one zero, their energies agreed within 0.13 meV per atom in nine of ten, but about one magnetic run in fifty ended in another state."}, "notes": ["The hull is built from a list of measured and predicted phases of these elements, in the same method. Most of those were relaxed by a learned potential and then loosely by DFT, which in a few left the potential's cell as it was.", "In our tests the cohesive energies of 22 transition metals missed by 0.4 eV per atom on average, and a compound carries its elements' errors in proportion.", "A label such as S1 counts that element's sites, in the structure's order.", "Our list of phases has no other structure of this formula, so none was compared.", "r²SCAN can choose the wrong magnetic order, or give one to a crystal that really has none."], "caution": "Some of these results are doubtful; see the notes after them.", "structure": {"cell": {"a": 9.711, "c": 6.155}, "sites": [["Gd", "6c", 0.1538, 0.3769, 0], ["Fe", "2a", 0, 0, 0.3243], ["Ga", "2b", "1/3", "2/3", 0.4243], ["S", "2b", "1/3", "2/3", 0.7889], ["S", "6c", 0.09, 0.5691, 0.2696], ["S", "6c", 0.1006, 0.2358, 0.5834]], "relaxed_in": "r²SCAN", "before_relaxation": {"source": "a measured one from the Crystallography Open Database", "space_group": "P6_3", "cell": {"a": 9.693, "c": 6.128}, "sites": [["Gd", "6c", 0.1542, 0.3773, 0], ["Fe", "2a", 0, 0, 0.3162], ["Ga", "2b", "1/3", "2/3", 0.4242], ["S", "2b", "1/3", "2/3", 0.7905], ["S", "6c", 0.089, 0.568, 0.27], ["S", "6c", 0.1023, 0.2397, 0.5754]]}}, "values": {"formation_energy_eV_per_atom": -1.741, "energy_above_hull_meV_per_atom": 8, "cohesive_energy_eV_per_atom": 5.1, "band_gap_eV": 0.68, "gap_is_direct": false, "least_direct_gap_eV": 0.88, "density_g_per_cm3": 5.43, "volume_Å3_per_atom": 20.94, "magnetic_order": "ferrimagnetic", "kind_of_order_is_decided_in_this_method": true, "net_moment_μB_per_formula_unit": 7.0, "dimensions_of_bonding": 3, "is_polar": true, "nearest_neighbours_Å": {"Ga–S": 2.24, "Fe–S": 2.48, "Gd–S": 2.78}, "neighbours": {"Gd": "7 S at 2.78 to 3.02 Å and 1 Fe at 3.37 Å [1 more S at 3.79 Å]", "Fe": "6 S (3 at 2.48 and 3 at 2.55 Å), 2 Fe at 3.08 Å and 3 Gd at 3.37 Å [FeS₆ octahedron, angles 85 to 93°]", "Ga": "4 S (1 at 2.24 and 3 at 2.27 Å) [GaS₄ tetrahedron, angles 104 to 115°]", "S1": "1 Ga at 2.24 Å and 3 Gd at 2.78 Å", "S2": "1 Ga at 2.27 Å and 3 Gd (1 at 2.79, 1 at 2.86 and 1 at 3.02 Å)", "S3": "2 Fe at 2.48 and 2.55 Å and 3 Gd (1 at 2.79, 1 at 2.83 and 1 at 2.88 Å)"}, "shortest_distances_of_other_pairs_Å": {"Gd–Ga": 3.59}, "lowest_mixture_of_other_formulas": [{"formula": "Gd3GaS6", "space_group": "Cmc2_1", "share_of_atoms": 0.833, "formation_energy_eV_per_atom": -1.988, "structure_is_by_analogy": true}, {"formula": "FeS", "space_group": "P4/nmm", "share_of_atoms": 0.167, "formation_energy_eV_per_atom": -0.55, "structure_is_from": "the Materials Project"}], "energy_above_that_mixture_meV_per_atom": 8}, "measured": ["Measured at an unlisted temperature: a = 9.693 Å and c = 6.128 Å (Yin et al., Journal of Solid State Chemistry, 2013; COD 1562646). The relaxed volume is 0.8% larger. In the measured cell, the relaxed fractional coordinates put every atom within 0.05 Å of its measured place.", "Measured: volume 20.78 Å³/atom (293 K, diffraction)."], "notes_on_the_results": {"notes": ["DFT reaches this structure both by itself and after a learned potential has taken the relaxation's first steps. No distortion of lower symmetry was looked for, except any that an order of spins or orbitals brings, so the crystal may be unstable against one.", "Through its 7 S, Gd shares a face with 1 Fe, edges with 4 Gd, 1 Fe and 1 Ga, and corners with 6 Gd, 1 Fe and 2 Ga. Through its 6 S, Fe shares faces with 3 Gd and 2 Fe, edges with 3 Gd, and corners with 3 Gd. Through its 4 S, Ga shares edges with 3 Gd, and corners with 6 Gd.", "The formation energy is relative to ferromagnetic hcp Gd, ferromagnetic bcc Fe, α-Ga and orthorhombic S₈.", "The relaxed crystal is itself among the listed phases, and the Materials Project or the COD lists a sample in its space group.", "In its magnetic order, a distortion strains the crystal by up to 0.4% and shifts atoms by up to 0.03 Å, which is averaged out in the structure that is given. Before that averaging, Fe has 6 S at 2.45 to 2.55 Å.", "The band gap is indirect, from M to L. Both edges of the gap belong to the majority spin. The least direct gap within one spin lies at M.", "Without a U, the gap in r²SCAN of a compound with moments on an open d shell can be several times too narrow."]}, "run_times": {"relaxation_and_ground_state": ["The learned potential PET-OMat, first guess at the structure, which DFT may not use (24 atoms): 13 s on 4 vCPUs (AMD EPYC).", "r²SCAN single point, 2 runs (24 atoms, 36 k-points, spin-polarised): 2.9 to 5.6 min each on 4 vCPUs (AMD EPYC).", "r²SCAN single point, 22 runs (spin-polarised): from 63 s (24 atoms, 112 k-points, light settings) to 3.6 min (24 atoms, 200 k-points) on 16 vCPUs (AMD EPYC), summing to 40 min.", "r²SCAN relaxation, 10 runs (spin-polarised): from 64 s (24 atoms, 36 k-points, 7 steps) to 11 min (24 atoms, 45 k-points, 18 steps) on 16 vCPUs (AMD EPYC), summing to 40 min.", "r²SCAN relaxation, 3 runs (24 atoms, spin-polarised): from 4.4 min (96 k-points, 6 steps) to 7.1 min (96 k-points, 8 steps) on 16 vCPUs (AMD EPYC), summing to 17 min.", "r²SCAN single point, 49 runs (spin-polarised): from 22 s (24 atoms, 4×4×4 k-mesh, light settings) to 6.0 min (48 atoms, 64 k-points, light settings) on 16 vCPUs, summing to 1.7 h.", "r²SCAN single point (24 atoms, 36 k-points, spin-polarised, light settings): 75 s on 4 vCPUs (AMD EPYC).", "r²SCAN single point with band energies, 2 runs (24 atoms, 96 k-points, spin-polarised): 4.2 min (bands at 169 k-points) and 6.3 min (bands at 90 k-points) on 16 vCPUs (AMD EPYC).", "Together these used 57 vCPU-hours."]}}